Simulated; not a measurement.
{"series": "The ions of IrHL (L neutral), in the gas", "what_changes": "the ligand L", "about": "These values are gathered from the members' own records, and the series may have further members that aren't given here. A pair of members is compared in the methods that have both. The methods disagree on it if two put it in opposite orders, each by more than any stated margin, and it's otherwise too close to tell if one is within that margin. Signs are counted likewise. A percentage is null where the mean size is within the margin. Agreement between methods doesn't show that they're right.", "quantities": [{"quantity": "the vertical ionisation energy, in eV", "methods_and_checks": ["Single points in PySCF, in a triple-zeta basis with diffuse functions (quadruple zeta for CCSD(T)), on ωB97X-D3(BJ) structures, with a shared spin–orbit shift and, unless the value is vertical, zero-point energy. A member may never have been made. The check that follows covers only the members that are marked as within it. On 24 measured vertical ionisation energies of transition metals' compounds (d⁰ and d¹⁰ halides and oxides, metallocenes and two carbonyls), ωB97M-V is off by a mean of 0.22 eV (2.3%), which passes the limit of 5% that was set beforehand, as do its trends."], "members": [{"member": "IrH(chd) (L = chd, 1,3-cyclohexadiene)", "ωB97M-V": 7.64, "PBE0-D3(BJ)": 7.6, "r²SCAN-D4": 7.58, "B2GP-PLYP-D3(BJ)": 7.77, "CCSD(T)": 7.82}, {"member": "IrH(CO) (L = CO, carbonyl)", "ωB97M-V": 8.19, "PBE0-D3(BJ)": 8.31, "r²SCAN-D4": 8.38, "B2GP-PLYP-D3(BJ)": 8.5, "CCSD(T)": 8.46}, {"member": "IrH(PF3) (L = PF3, trifluorophosphine)", "ωB97M-V": 8.09, "PBE0-D3(BJ)": 8.15, "r²SCAN-D4": 8.16, "B2GP-PLYP-D3(BJ)": 8.36, "CCSD(T)": 8.37}], "agreement": {"margin": 0.05, "all methods": {"on_each_member's_sign": {"agree": 3, "disagree": 0}, "on_each_pair's_order": {"agree": 3, "disagree": 0}}, "PBE0-D3(BJ) against ωB97M-V": {"on_each_member's_sign": {"agree": 3, "disagree": 0}, "on_each_pair's_order": {"agree": 3, "disagree": 0}, "mean_difference": 0.0467, "mean_absolute_difference_as_percent_of_the_mean_size": 0.9, "mean_absolute_difference_in_changes_between_members_as_percent_of_their_mean_size": 29.1}, "r²SCAN-D4 against ωB97M-V": {"on_each_member's_sign": {"agree": 3, "disagree": 0}, "on_each_pair's_order": {"agree": 3, "disagree": 0}, "mean_difference": 0.0667, "mean_absolute_difference_as_percent_of_the_mean_size": 1.3, "mean_absolute_difference_in_changes_between_members_as_percent_of_their_mean_size": 45.5}, "B2GP-PLYP-D3(BJ) against ωB97M-V": {"on_each_member's_sign": {"agree": 3, "disagree": 0}, "on_each_pair's_order": {"agree": 3, "disagree": 0}, "mean_difference": 0.237, "mean_absolute_difference_as_percent_of_the_mean_size": 3.0, "mean_absolute_difference_in_changes_between_members_as_percent_of_their_mean_size": 32.7}, "CCSD(T) against ωB97M-V": {"on_each_member's_sign": {"agree": 3, "disagree": 0}, "on_each_pair's_order": {"agree": 3, "disagree": 0}, "mean_difference": 0.243, "mean_absolute_difference_as_percent_of_the_mean_size": 3.1, "mean_absolute_difference_in_changes_between_members_as_percent_of_their_mean_size": 18.2}}}, {"quantity": "the adiabatic ionisation energy, in eV", "methods_and_checks": ["Single points in PySCF, in a triple-zeta basis with diffuse functions (quadruple zeta for CCSD(T)), on ωB97X-D3(BJ) structures, with a shared spin–orbit shift and, unless the value is vertical, zero-point energy. A member may never have been made. Each ion has the lowest form that any start reached. Other isomers weren't searched for, and may lie lower. The check that follows covers only the members that are marked as within it. On 23 measured adiabatic ionisation energies of transition metals' compounds (small oxides, carbonyls, Cp compounds and three monofluorides), ωB97M-V is off by a mean of 0.22 eV (2.9%), which passes the limit of 5% that was set beforehand, as do its trends."], "members": [{"member": "IrH(chd) (L = chd, 1,3-cyclohexadiene)", "ωB97M-V": 7.55, "PBE0-D3(BJ)": 7.49, "r²SCAN-D4": 7.48, "B2GP-PLYP-D3(BJ)": 7.6, "CCSD(T)": 7.67}, {"member": "IrH(CO) (L = CO, carbonyl)", "ωB97M-V": 8.08, "PBE0-D3(BJ)": 8.27, "r²SCAN-D4": 8.38, "B2GP-PLYP-D3(BJ)": 8.46, "CCSD(T)": 8.4}, {"member": "IrH(PF3) (L = PF3, trifluorophosphine)", "ωB97M-V": 7.82, "PBE0-D3(BJ)": 7.9, "r²SCAN-D4": 7.95, "B2GP-PLYP-D3(BJ)": 8.1, "CCSD(T)": 8.09}], "agreement": {"margin": 0.05, "all methods": {"on_each_member's_sign": {"agree": 3, "disagree": 0}, "on_each_pair's_order": {"agree": 3, "disagree": 0}}, "PBE0-D3(BJ) against ωB97M-V": {"on_each_member's_sign": {"agree": 3, "disagree": 0}, "on_each_pair's_order": {"agree": 3, "disagree": 0}, "mean_difference": 0.07, "mean_absolute_difference_as_percent_of_the_mean_size": 1.4, "mean_absolute_difference_in_changes_between_members_as_percent_of_their_mean_size": 47.2}, "r²SCAN-D4 against ωB97M-V": {"on_each_member's_sign": {"agree": 3, "disagree": 0}, "on_each_pair's_order": {"agree": 3, "disagree": 0}, "mean_difference": 0.12, "mean_absolute_difference_as_percent_of_the_mean_size": 2.1, "mean_absolute_difference_in_changes_between_members_as_percent_of_their_mean_size": 69.8}, "B2GP-PLYP-D3(BJ) against ωB97M-V": {"on_each_member's_sign": {"agree": 3, "disagree": 0}, "on_each_pair's_order": {"agree": 3, "disagree": 0}, "mean_difference": 0.237, "mean_absolute_difference_as_percent_of_the_mean_size": 3.0, "mean_absolute_difference_in_changes_between_members_as_percent_of_their_mean_size": 62.3}, "CCSD(T) against ωB97M-V": {"on_each_member's_sign": {"agree": 3, "disagree": 0}, "on_each_pair's_order": {"agree": 3, "disagree": 0}, "mean_difference": 0.237, "mean_absolute_difference_as_percent_of_the_mean_size": 3.0, "mean_absolute_difference_in_changes_between_members_as_percent_of_their_mean_size": 37.7}}}, {"quantity": "the adiabatic electron affinity, in eV", "methods_and_checks": ["Single points in PySCF, in a triple-zeta basis with diffuse functions (quadruple zeta for CCSD(T)), on ωB97X-D3(BJ) structures, with a shared spin–orbit shift and, unless the value is vertical, zero-point energy. A member may never have been made. Each ion has the lowest form that any start reached. Other isomers weren't searched for, and may lie lower. The check that follows covers only the members that are marked as within it. On 36 measured adiabatic electron affinities of transition metals' compounds (mostly oxides and carbonyls, with only two halides), ωB97M-V is off by a mean of 0.20 eV (9.8%), which passes the limit of 12% that was set beforehand, as do its trends."], "members": [{"member": "IrH(chd) (L = chd, 1,3-cyclohexadiene)", "ωB97M-V": 0.61, "PBE0-D3(BJ)": 0.56, "r²SCAN-D4": 0.6, "B2GP-PLYP-D3(BJ)": 0.54, "CCSD(T)": 0.6}, {"member": "IrH(CO) (L = CO, carbonyl)", "note": "The spin–orbit shift, which is only rough for a transition metal's ions, is 0.33 eV for this value.", "ωB97M-V": 2.1, "PBE0-D3(BJ)": 1.99, "r²SCAN-D4": 2.01, "B2GP-PLYP-D3(BJ)": 2.05, "CCSD(T)": 2.01}, {"member": "IrH(PF3) (L = PF3, trifluorophosphine)", "note": "The spin–orbit shift, which is only rough for a transition metal's ions, is 0.32 eV for this value.", "ωB97M-V": 2.32, "PBE0-D3(BJ)": 2.2, "r²SCAN-D4": 2.19, "B2GP-PLYP-D3(BJ)": 2.22, "CCSD(T)": 2.14}], "agreement": {"margin": 0.05, "all methods": {"on_each_member's_sign": {"agree": 3, "disagree": 0}, "on_each_pair's_order": {"agree": 3, "disagree": 0}}, "PBE0-D3(BJ) against ωB97M-V": {"on_each_member's_sign": {"agree": 3, "disagree": 0}, "on_each_pair's_order": {"agree": 3, "disagree": 0}, "mean_difference": -0.0933, "mean_absolute_difference_as_percent_of_the_mean_size": 5.6, "mean_absolute_difference_in_changes_between_members_as_percent_of_their_mean_size": 4.1}, "r²SCAN-D4 against ωB97M-V": {"on_each_member's_sign": {"agree": 3, "disagree": 0}, "on_each_pair's_order": {"agree": 3, "disagree": 0}, "mean_difference": -0.0767, "mean_absolute_difference_as_percent_of_the_mean_size": 4.6, "mean_absolute_difference_in_changes_between_members_as_percent_of_their_mean_size": 7.0}, "B2GP-PLYP-D3(BJ) against ωB97M-V": {"on_each_member's_sign": {"agree": 3, "disagree": 0}, "on_each_pair's_order": {"agree": 3, "disagree": 0}, "mean_difference": -0.0733, "mean_absolute_difference_as_percent_of_the_mean_size": 4.4, "mean_absolute_difference_in_changes_between_members_as_percent_of_their_mean_size": 2.9}, "CCSD(T) against ωB97M-V": {"on_each_member's_sign": {"agree": 3, "disagree": 0}, "on_each_pair's_order": {"agree": 3, "disagree": 0}, "mean_difference": -0.0933, "mean_absolute_difference_as_percent_of_the_mean_size": 5.6, "mean_absolute_difference_in_changes_between_members_as_percent_of_their_mean_size": 9.9}}}, {"quantity": "the peak of the total cross section for ionisation by electrons, in Å²", "methods_and_checks": ["The binary-encounter-Bethe (BEB) model, on PySCF's Hartree–Fock orbitals with its threshold moved to DFT's ionisation energy, or on G₀W₀'s levels from ωB97X-D3(BJ). Both have core potentials beyond Ne. On 1 measured peak cross section of a transition metal's compound, BEB on Hartree–Fock's levels is off by 0.30 Å² (2.0%), but that is too few to judge."], "members": [{"member": "IrH(chd) (L = chd, 1,3-cyclohexadiene)", "BEB on Hartree–Fock's levels": 21.0, "BEB on G₀W₀'s levels": 24.1}, {"member": "IrH(CO) (L = CO, carbonyl)", "BEB on Hartree–Fock's levels": 9.8, "BEB on G₀W₀'s levels": 11.3}, {"member": "IrH(PF3) (L = PF3, trifluorophosphine)", "BEB on Hartree–Fock's levels": 12.1, "BEB on G₀W₀'s levels": 14.3}], "agreement": {"BEB on G₀W₀'s levels against BEB on Hartree–Fock's levels": {"on_each_member's_sign": {"agree": 3, "disagree": 0}, "on_each_pair's_order": {"agree": 3, "disagree": 0}, "mean_difference": 2.27, "mean_absolute_difference_as_percent_of_the_mean_size": 15.9, "mean_absolute_difference_in_changes_between_members_as_percent_of_their_mean_size": 14.3}}}, {"quantity": "the mean static electronic polarisability, in Å³", "methods_and_checks": ["ωB97M-V without its VV10 term, in PySCF, with all electrons in x2c-TZVPPall and diffuse functions. The polarisability is the electronic part alone, from the dipole in small static fields. The check that follows covers only the members that are marked as within it. On 16 measured polarisabilities (of hydrides, halides, three metallocenes and OsO4), ωB97M-V is off by a mean of 0.31 Å³ (3.6%), which passes the limit of 6% that was set beforehand, as do its trends."], "members": [{"member": "IrH(chd) (L = chd, 1,3-cyclohexadiene)", "ωB97M-V": 15.3}, {"member": "IrH(CO) (L = CO, carbonyl)", "ωB97M-V": 8.45}, {"member": "IrH(PF3) (L = PF3, trifluorophosphine)", "ωB97M-V": 9.69}]}]}